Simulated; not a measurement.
{"formula": "Ti3Ta", "space_group": "Imm2", "property": "Bader charges", "method": {"name": "r²SCAN, with Bader's analysis of the density", "program": "our DFT code", "known_error": "In our tests on over 100 crystals, our DFT code's and VASP's mean charges of an element differed by 0.01 e in the median, and by about 0.3 e at most, in perchlorates, where our DFT code's match a calculation with all the electrons."}, "notes": ["Sites are numbered by element in the order of the structure's list, and are given only where an element's atoms differ by 0.05 e or more.", "A Bader charge is not an oxidation state: in a salt it's usually smaller, and in an alloy it also counts how the atoms share the space.", "Our own script averages the atoms' charges, and gives any maximum of the density on a bond between two like atoms of a non-metal or metalloid to those atoms.", "Electrons between the atoms, as in an electride, count as an atom's unless the density has a maximum there.", "The values leave out spin–orbit coupling."], "caution": "The crystal's structure or ground state is in some doubt; see the notes after the results.", "values": {"mean_charges_e": {"Ti": 0.53, "Ta": -1.59}, "charges_of_unlike_sites_e": {"Ti1": 0.61, "Ti2": 0.49}, "mean_basin_volumes_Å3": {"Ti": 14.5, "Ta": 26.9}}, "structure": {"cell": {"a": 2.787, "b": 9.458, "c": 5.329}, "sites": [["Ti", "2a", 0, 0, 0], ["Ti", "4d", 0, 0.2499, 0.2754], ["Ta", "2b", 0, 0.5, 0.0085]], "relaxed_in": "r²SCAN", "starting_structure": "a calculated one from the Alexandria database"}, "ground_state": {"method": "r²SCAN", "program": "our DFT code", "energy_above_hull_meV_per_atom": 77, "magnetic_order": "antiferromagnetic", "kind_of_order_is_decided_in_this_method": false}, "notes_on_the_results": {"notes": ["The remaining notes are on the crystal's structure and ground state.", "The magnetic order is undecided, since the lowest states are too close to rank with confidence. DFT often gives a metal weak moments that the real one lacks, so this one's may not be real."]}, "run_times": {"this_property": ["Our DFT code, r²SCAN single point with Bader charges (8 atoms, 1,536 k-points, spin-polarised): 88 s on 16 vCPUs (AMD EPYC)."]}}